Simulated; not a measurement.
{"formula": "CdTeO3", "space_group": "Pnma", "property": "the gap and the moments in a hybrid functional", "method": {"name": "a hybrid functional, starting from the crystal as relaxed in r²SCAN", "program": "dft", "settings": {"hybrid": "r2SCANh"}, "run_in": "r²SCANh", "as_run": ["The DFT code calculated the crystal as relaxed in r²SCAN, with no atom moved, in r²SCANh, which has 10% exact exchange at every range, with the rest of exchange and correlation from r²SCAN."], "in_general": "Bands and any moments are made self-consistent in the hybrid from the ground state's magnetic order, with atoms held and without spin–orbit coupling. The less a crystal screens, the more exact exchange it needs. In our tests against 125 nonmagnetic solids' measured gaps, HSE06 was mostly nearer where PBE0 gave under 5 eV, which averaged 0.5 too wide. PBE0 was nearer above. Beyond 6.5 eV both fell short. The DFT code gives the levels and the moments, and our own scripts find the band edges among them."}, "notes": ["The DFT code calculated the crystal as relaxed in r²SCAN, with no atom moved, in r²SCANh, which has 10% exact exchange at every range, with the rest of exchange and correlation from r²SCAN."], "values": {"band_gap_by_r²SCANh_in_eV": 3.76}, "structure": {"cell": {"a": 7.493, "b": 14.566, "c": 11.082}, "sites": [["Cd", "8d", 0.0346, 0.0008, 0.2331], ["Cd", "8d", 0.216, 0.1327, 0.9781], ["Te", "4c", 0.1935, 0.25, 0.2311], ["Te", "4c", 0.4218, 0.25, 0.7304], ["Te", "8d", 0.1947, 0.085, 0.5008], ["O", "4c", 0.1543, 0.25, 0.8522], ["O", "4c", 0.3479, 0.25, 0.0971], ["O", "8d", 0.0195, 0.6501, 0.3327], ["O", "8d", 0.0569, 0.1519, 0.1712], ["O", "8d", 0.083, 0.5965, 0.0772], ["O", "8d", 0.1358, 0.5207, 0.5915], ["O", "8d", 0.2338, 0.5085, 0.8685]], "relaxed_in": "r²SCAN", "starting_structure": "a measured one from the Crystallography Open Database"}, "notes_on_the_results": {"notes": ["Band gap (r²SCANh): 3.76 eV, indirect, from Γ to a point near k = (0.29, 0, 0). At their nearest, the two edges' k-points lie 0.24 Å⁻¹ apart. The least direct gap is 3.85 eV, at a point near k = (0.19, 0, 0). r²SCAN's own gap is 3.07 eV, and its least direct gap is 3.16 eV. Here k is in the reciprocal axes of the conventional cell."]}, "run_times": {"this_calculation": ["r²SCANh single point with band energies (80 atoms, 4 k-points, bands at 3 k-points): 90 s on 32 vCPUs (AMD EPYC)."]}}